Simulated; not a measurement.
{"formula": "InGeF3", "space_group": "P2_1", "property": "spin–orbit splittings at the band edges", "method": {"name": "r²SCAN with spin–orbit coupling", "program": "dft", "known_error": "In our tests on 11 semiconductors with no atom heavier than tellurium, r²SCAN's split-off energies were typically 5% under the measured ones (in Carrier and Wei, arXiv:cond-mat/0403409), while its gaps are usually too narrow, and its spin splittings have had only one test against measurement (Sakano et al., arXiv:1205.3005)."}, "notes": ["The bands, and so the gap, were made self-consistent with spin–orbit coupling, with no atom moved.", "Coordinates of k are in the reciprocal axes of the conventional cell.", "The remaining notes are on the crystal's structure and ground state.", "The gap of a halide in r²SCAN+rVV10 is typically 25 to 35% too narrow, by our tests."], "caution": "The crystal's structure or ground state is in some doubt; see the notes after the results.", "structure": {"cell": {"a": 4.71, "b": 8.016, "c": 4.832, "beta": 100.68}, "sites": [["In", "2a", 0.032, 0, 0.4898], ["Ge", "2a", 0.4434, 0.2398, 0.9621], ["F", "2a", 0.4152, 0.0698, 1.2183], ["F", "2a", 0.1587, 0.7273, 0.9549], ["F", "2a", 0.4455, 0.3932, 1.2447]], "relaxed_in": "r²SCAN+rVV10", "starting_structure": "a calculated one from the Alexandria database"}, "values": {"r²SCAN_gap_without_the_coupling_eV": 2.07, "r²SCAN_gap_with_the_coupling_eV": 2.05, "valence_top_at": "Γ", "conduction_bottom_at": "zone-boundary point k = (0.5, 0, 0)", "valence_spin_splitting_meV": 0, "valence_spin_splitting_coefficient_α_eV_Å": "under 0.05", "conduction_spin_splitting_meV": 0, "conduction_spin_splitting_coefficient_α_eV_Å": "under 0.05"}, "ground_state": {"method": "r²SCAN+rVV10", "program": "dft", "energy_above_hull_meV_per_atom": 220, "magnetic_order": "none"}, "notes_on_the_results": {"notes": ["Without the coupling, neither edge is a threefold level that lies clear of the other bands, so no split-off energy is given.", "Spins at the valence edge: the band's two branches lie within 1 meV of each other. Near Γ they have no splitting that is linear in k, or one with a coefficient under 0.05 eV Å. The fit gives about 0.010, which is too small to be resolved here.", "Spins at the conduction edge: the band's two branches lie within 1 meV of each other. Near the zone-boundary point k = (0.5, 0, 0) they have no splitting that is linear in k, or one with a coefficient under 0.05 eV Å. The fit gives about 0.045, which is too small to be resolved here.", "The remaining notes are on the crystal's structure and ground state.", "The crystal's relaxation moved far from the starting structure.", "Another structure of this formula, one built by analogy in space group P2_1/m, lies 12 meV per atom below the crystal."]}, "run_times": {"this_property": ["r²SCAN single point, 2 runs (10 atoms): 17 s (63 k-points) and 40 s (216 k-points) on 4 vCPUs (Intel Xeon).", "r²SCAN single point with band energies (10 atoms, 63 k-points, bands at 137 k-points): 12 s on 16 vCPUs (Intel Xeon).", "r²SCAN single point with band energies, 2 runs (10 atoms, 63 k-points): 16 s (bands at 11 k-points) and 21 s (bands at 22 k-points) on 4 vCPUs (Intel Xeon).", "r²SCAN+SOC single point with band energies (10 atoms, 63 k-points, with a search for the band edges over many further k-points): 41 s on 16 vCPUs (Intel Xeon).", "Together these used 20 vCPU-minutes."]}}